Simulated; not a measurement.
{"formula": "FePtAl2", "space_group": "Fm-3m", "property": "magnetic moments under pressure", "method": {"name": "r²SCAN, from cells of slightly less and more volume with the shape and atoms relaxed, at 0 K", "program": "dft", "known_error": "In our tests of r²SCAN on three strongly magnetic metals, the net moment's fall with pressure was within 12% of the measured one in two of them, but three times too small in YFe₂, and in 29 crystals whose d ln m/d ln V was 1 or more, another meta-GGA found no magnetic order in half, and typically differed by a factor of two in the rest."}, "notes": ["The values leave out spin–orbit coupling.", "The remaining notes are on the crystal's structure and ground state.", "r²SCAN puts the magnetic metals Cr, Fe and Co too low in energy beside many of their compounds, so one that has been made can seem unstable, most of all where that element is among its competing phases.", "r²SCAN can give a metal moments that are too large, or that the real one lacks, and can choose the wrong order."], "caution": "The crystal's structure or ground state is in some doubt; see the notes after the results.", "values": {"log_moment_slope_with_log_volume": 3.31, "hydrostatic_bulk_modulus_GPa": 153}, "structure": {"cell": {"a": 5.956}, "sites": [["Fe", "4a", 0, 0, 0], ["Pt", "4b", 0.5, 0.5, 0.5], ["Al", "8c", 0.25, 0.25, 0.25]], "relaxed_in": "r²SCAN", "starting_structure": "a calculated one from the Alexandria database"}, "ground_state": {"method": "r²SCAN", "program": "dft", "energy_above_hull_meV_per_atom": 75, "magnetic_order": "antiferromagnetic"}, "notes_on_the_results": {"notes": ["With 2% less and more volume (steps of 0.02 in ln V), and the shape and atoms relaxed, in the same magnetic order, the pressure changes by +3.21 and −2.89 GPa, which is a bulk modulus of 153 GPa.", "The integral of the spin density's size, which is 0.54 μB per atom, changes by −6.63% when squeezed and by +6.60% when stretched, so d ln m/d ln V is 3.31.", "The remaining notes are on the crystal's structure and ground state.", "Learned potentials relaxed some other structures of this formula and put them higher, and DFT didn't calculate them, so one may still be lower.", "In its magnetic order, a distortion strains the crystal by up to 1.7%, which is averaged out in the structure that is given."]}, "run_times": {"this_property": ["r²SCAN relaxation in a fixed cell, 7 runs (16 atoms, 432 k-points, spin-polarised, 1 step): 17 to 64 s each on 16 vCPUs, summing to 4.8 min."]}}